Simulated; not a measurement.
{"formula": "Ca3CuGa2", "space_group": "Pnma", "property": "relaxed structure and formation energy", "method": {"name": "r²SCAN", "program": "dft", "known_error": "On alloys and other crystals with few anions or none in our tests, it missed measured formation enthalpies by 0.05 eV per atom and volumes by 1.5% on average. Its competing phases and elements may have used any of our builds. Put on one zero, their energies agreed within 0.13 meV per atom in nine of ten, but about one magnetic run in fifty ended in another state."}, "notes": ["The hull is built from a list of measured and predicted phases of these elements, in the same method. Most of those were relaxed by a learned potential and then loosely by DFT, which in a few left the potential's cell as it was.", "In our tests the cohesive energies of 22 transition metals missed by 0.4 eV per atom on average, and a compound carries its elements' errors in proportion.", "The states at the Fermi level are averaged over about 0.1 eV.", "A label such as Ca1 counts that element's sites, in the structure's order.", "The formation energy is relative to fcc Ca, fcc Cu and α-Ga."], "structure": {"cell": {"a": 12, "b": 4.443, "c": 11.39}, "sites": [["Ca", "4c", 0.0553, 0.25, 0.1216], ["Ca", "4c", 0.2075, 0.25, 0.8092], ["Ca", "4c", 0.3873, 0.25, 0.0663], ["Cu", "4c", 0.125, 0.25, 0.3746], ["Ga", "4c", 0.2919, 0.25, 0.5065], ["Ga", "4c", 0.4605, 0.25, 0.8078]], "relaxed_in": "r²SCAN", "before_relaxation": {"source": "a calculated one from the Alexandria database", "space_group": "Pnma", "cell": {"a": 12.169, "b": 4.361, "c": 11.706}, "sites": [["Ca", "4c", 0.0532, 0.25, 0.1219], ["Ca", "4c", 0.208, 0.25, 0.8081], ["Ca", "4c", 0.3862, 0.25, 0.0651], ["Cu", "4c", 0.1262, 0.25, 0.3758], ["Ga", "4c", 0.2956, 0.25, 0.5072], ["Ga", "4c", 0.464, 0.25, 0.8089]]}}, "values": {"formation_energy_eV_per_atom": -0.37, "energy_above_hull_meV_per_atom": 37, "cohesive_energy_eV_per_atom": 3.01, "band_gap_eV": 0.0, "states_at_fermi_level_per_eV_per_atom": 0.6, "unenhanced_sommerfeld_coefficient_mJ_per_K2_per_mol_of_atoms": 1.42, "density_g_per_cm3": 3.54, "volume_Å3_per_atom": 25.3, "magnetic_order": "none", "dimensions_of_bonding": 3, "is_polar": false, "nearest_neighbours_Å": {"Cu–Ga": 2.5, "Ca–Cu": 2.93, "Ca–Ga": 3.04}, "neighbours": {"Ca1": "1 Cu at 3.00 Å, 5 Ga (2 at 3.08, 2 at 3.17 and 1 at 3.48 Å) and 9 Ca at 3.79 to 4.20 Å", "Ca2": "5 Ga at 3.04 to 3.59 Å, 2 Cu at 3.09 Å and 6 Ca at 3.64 to 4.00 Å", "Ca3": "3 Cu (1 at 2.93 and 2 at 3.12 Å), 5 Ga (1 at 3.07, 2 at 3.17 and 2 at 3.21 Å) and 5 Ca (1 at 3.64, 2 at 3.73 and 2 at 3.81 Å)", "Cu": "3 Ga (1 at 2.50 and 2 at 2.56 Å) and 6 Ca at 2.93 to 3.12 Å", "Ga1": "1 Cu at 2.50 Å and 8 Ca at 3.16 to 3.59 Å", "Ga2": "2 Cu at 2.56 Å (120° apart) and 7 Ca at 3.04 to 3.25 Å"}, "shortest_distances_of_other_pairs_Å": {"Ga–Ga": 3.98}, "lowest_mixture_of_other_formulas": [{"formula": "Ca8Ga7", "space_group": "P2_13", "share_of_atoms": 0.463, "formation_energy_eV_per_atom": -0.519, "structure_is_by_analogy": true}, {"formula": "Ca2Cu2Ga", "space_group": "Immm", "share_of_atoms": 0.417, "formation_energy_eV_per_atom": -0.297, "structure_is_from": "the Materials Project"}, {"formula": "Ca28Ga11", "space_group": "Imm2", "share_of_atoms": 0.12, "formation_energy_eV_per_atom": -0.362, "structure_is_from": "the Materials Project"}], "energy_above_that_mixture_meV_per_atom": 37}, "notes_on_the_results": {"notes": ["DFT reaches this structure both by itself and after a learned potential has taken the relaxation's first steps. No distortion of lower symmetry was looked for, except any that an order of spins or orbitals brings, so the crystal may be unstable against one.", "Another structure of this formula, one from Alexandria in space group Pnma too, with much the same sites, lies 6 meV per atom above the crystal.", "No moments survive from a start with parallel spins."]}, "run_times": {"relaxation_and_ground_state": ["The learned potential PET-MAD, first guess at the structure, which DFT may not use (24 atoms): 21 s on 4 vCPUs (AMD EPYC).", "r²SCAN single point, 2 runs (24 atoms, 20 k-points, spin-polarised): 1.7 to 1.9 min each on 4 vCPUs (Intel Xeon).", "r²SCAN single point, 3 runs (24 atoms): from 18 s (72 k-points, light settings) to 31 s (72 k-points, spin-polarised, light settings) on 16 vCPUs (Intel Xeon), summing to 73 s.", "r²SCAN relaxation, 4 runs (24 atoms): from 21 s (84 k-points, 4 steps) to 65 s (84 k-points, 7 steps) on 16 vCPUs, summing to 2.3 min.", "r²SCAN single point with band energies (24 atoms, 84 k-points, bands at 94 k-points): 35 s on 16 vCPUs (Intel Xeon).", "Together these used 81 vCPU-minutes."]}}